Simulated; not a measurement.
{"material": "amorphous Ge₀.₇Ga₀.₃O₁.₈₅ on 4H-SiC", "family": "amorphous insulators on GaN and silicon carbide", "design": {"channel": "4H-SiC", "host": "Ge", "guest": "Ga", "share": 0.3, "nitrogen": 0}, "what": "one periodic stack of amorphous Ge₀.₇Ga₀.₃O₁.₈₅ and 4H-SiC(0001), with two interfaces", "formula": "Ga12C120Ge28H24O86Si120", "method": "Quenched from the melt with the learned potential PET-MAD, and partly relaxed in r²SCAN with the channel's inner planes held. The barriers use this stack's line-up, HSE06 edges for the channel, and dielectric-dependent PBE0 edges for the vibrating glass. The channel is two mirrored halves, whose backs are capped with hydrogen and face each other across a gap.", "check_against_measurements": {"summary": "Barriers for holes were compared with 18 photoemission values from three groups, mostly of simple oxides on GaN. A change of insulator within one group's values was 0.63 eV off, against 1.03 eV for predicting no change, but among the metal oxides alone it was hardly better than predicting no change. Barriers for electrons failed the same check (1.6 eV off, no better than no change), and oxynitrides, the interface's own dipole and the other properties are unchecked.", "properties": {"barrier for holes": {"bar": "missed, with an error in a change of 0.63 eV, where 0.5 was allowed and predicting no change gives 1.03", "least_change_taken_as_resolved": "0.65 eV"}}, "failed": {"barrier for electrons": "an error in a change of 1.63 eV, against a bar of 0.50 and 1.60 for predicting no change"}}, "known_limit": "Against 12 measured cases on GaN and SiC, ten of this method's conduction edges were within about 0.8 eV, as often high as low. MgO's was about 3 eV too low, and that of an oxide of Al and Ti 1.5 eV too high. So a change in the barrier for electrons between insulators was no better than predicting none.", "caveats": ["By our own rule, a cell is partly crystallised if its cations' strongest Bragg peak is over half a perfect crystal's. Glassy ones have 0.15 to 0.4 of it, and some lie between.", "The hybrid's gaps of these glasses can miss those of real films by about 2 eV either way. Silica's is 9.9 eV against a measured 8.9 (Afanas'ev and Stesmans, 2000), and MgO's barriers on GaN are 2.3 eV for holes and 0.1 for electrons, against a measured 1.2 and 2.8 (Supardan and colleagues, 2019)."], "quench_ps": 14.1, "partly_crystallised": false, "strongest_bragg_peak_of_the_cations": 0.245, "barriers_ev": {"electrons": -0.099, "holes": 3.094}, "r2scan_gap_at_one_k_point_ev": 2.2, "largest_force_left_ev_angstrom": 0.067, "structure_from_learned_potential": {"lattice_angstrom": [[9.228, 5.328, 0.0], [-9.228, 5.328, 0.0], [0.0, 0.0, 47.475]], "sites_fractional": [["Si", 0.9908, 0.5045, 0.5802], ["Si", 0.1692, 0.8405, 0.579], ["Si", 0.9974, 0.9988, 0.5767], ["Si", 0.1692, 0.3403, 0.579], ["Si", 0.3336, 0.6665, 0.5774], ["Si", 0.3317, 0.1659, 0.5773], ["Si", 0.4984, 0.5, 0.5754], ["Si", 0.6645, 0.8343, 0.5767], ["Si", 0.4985, 0.9972, 0.5769], ["Si", 0.6581, 0.3312, 0.5772], ["Si", 0.8297, 0.6647, 0.5749], ["Si", 0.8314, 0.165, 0.5783], ["C", 0.1642, 0.6682, 0.5665], ["C", 0.3332, 0.0017, 0.5638], ["C", 0.1655, 0.1693, 0.5652], ["C", 0.3326, 0.5018, 0.5633], ["C", 0.4982, 0.8318, 0.5634], ["C", 0.4951, 0.332, 0.5631], ["C", 0.6649, 0.6681, 0.5632], ["C", 0.8313, 0.0005, 0.5636], ["C", 0.6655, 0.167, 0.5647], ["C", 0.8274, 0.4971, 0.5637], ["C", 0.0001, 0.8323, 0.5637], ["C", 0.9983, 0.3375, 0.5666], ["Si", 0.1658, 0.6668, 0.5254], ["Si", 0.333, 0.0001, 0.5243], ["Si", 0.1666, 0.1675, 0.5249], ["Si", 0.3329, 0.5002, 0.5241], ["Si", 0.4997, 0.8328, 0.524], ["Si", 0.4989, 0.3326, 0.5238], ["Si", 0.6663, 0.6672, 0.5237], ["Si", 0.8328, 0.0003, 0.5242], ["Si", 0.6667, 0.1668, 0.5247], ["Si", 0.8326, 0.499, 0.5242], ["Si", 0.0006, 0.8333, 0.5242], ["Si", 0.9997, 0.3345, 0.5255], ["C", 0.1667, 0.5, 0.5111], ["C", 0.3333, 0.8333, 0.5111], ["C", 0.1667, 1.0, 0.5111], ["C", 0.3333, 0.3333, 0.5111], ["C", 0.5, 0.6667, 0.5111], ["C", 0.5, 0.1667, 0.5111], ["C", 0.6667, 0.5, 0.5111], ["C", 0.8333, 0.8333, 0.5111], ["C", 0.6667, 1.0, 0.5111], ["C", 0.8333, 0.3333, 0.5111], ["C", 0.0, 0.6667, 0.5111], ["C", 0.0, 0.1667, 0.5111], ["Si", 0.1667, 0.5, 0.4712], ["Si", 0.3333, 0.8333, 0.4712], ["Si", 0.1667, 1.0, 0.4712], ["Si", 0.3333, 0.3333, 0.4712], ["Si", 0.5, 0.6667, 0.4712], ["Si", 0.5, 0.1667, 0.4712], ["Si", 0.6667, 0.5, 0.4712], ["Si", 0.8333, 0.8333, 0.4712], ["Si", 0.6667, 1.0, 0.4712], ["Si", 0.8333, 0.3333, 0.4712], ["Si", 0.0, 0.6667, 0.4712], ["Si", 0.0, 0.1667, 0.4712], ["C", 0.1667, 0.6667, 0.4579], ["C", 0.3333, 0.0, 0.4579], ["C", 0.1667, 0.1667, 0.4579], ["C", 0.3333, 0.5, 0.4579], ["C", 0.5, 0.8333, 0.4579], ["C", 0.5, 0.3333, 0.4579], ["C", 0.6667, 0.6667, 0.4579], ["C", 0.8333, 0.0, 0.4579], ["C", 0.6667, 0.1667, 0.4579], ["C", 0.8333, 0.5, 0.4579], ["C", 0.0, 0.8333, 0.4579], ["C", 0.0, 0.3333, 0.4579], ["Si", 0.1667, 0.6667, 0.4181], ["Si", 0.3333, 0.0, 0.4181], ["Si", 0.1667, 0.1667, 0.4181], ["Si", 0.3333, 0.5, 0.4181], ["Si", 0.5, 0.8333, 0.4181], ["Si", 0.5, 0.3333, 0.4181], ["Si", 0.6667, 0.6667, 0.4181], ["Si", 0.8333, 0.0, 0.4181], ["Si", 0.6667, 0.1667, 0.4181], ["Si", 0.8333, 0.5, 0.4181], ["Si", 0.0, 0.8333, 0.4181], ["Si", 0.0, 0.3333, 0.4181], ["C", 1.0, 0.5, 0.405], ["C", 0.1667, 0.8333, 0.405], ["C", 0.0, 0.0, 0.405], ["C", 0.1667, 0.3333, 0.405], ["C", 0.3333, 0.6667, 0.405], ["C", 0.3333, 0.1667, 0.405], ["C", 0.5, 0.5, 0.405], ["C", 0.6667, 0.8333, 0.405], ["C", 0.5, 1.0, 0.405], ["C", 0.6667, 0.3333, 0.405], ["C", 0.8333, 0.6667, 0.405], ["C", 0.8333, 0.1667, 0.405], ["Si", 1.0, 0.5, 0.3651], ["Si", 0.1667, 0.8333, 0.3651], ["Si", 0.0, 0.0, 0.3651], ["Si", 0.1667, 0.3333, 0.3651], ["Si", 0.3333, 0.6667, 0.3651], ["Si", 0.3333, 0.1667, 0.3651], ["Si", 0.5, 0.5, 0.3651], ["Si", 0.6667, 0.8333, 0.3651], ["Si", 0.5, 1.0, 0.3651], ["Si", 0.6667, 0.3333, 0.3651], ["Si", 0.8333, 0.6667, 0.3651], ["Si", 0.8333, 0.1667, 0.3651], ["C", 0.1667, 0.6667, 0.3518], ["C", 0.3333, 0.0, 0.3518], ["C", 0.1667, 0.1667, 0.3518], ["C", 0.3333, 0.5, 0.3518], ["C", 0.5, 0.8333, 0.3518], ["C", 0.5, 0.3333, 0.3518], ["C", 0.6667, 0.6667, 0.3518], ["C", 0.8333, 0.0, 0.3518], ["C", 0.6667, 0.1667, 0.3518], ["C", 0.8333, 0.5, 0.3518], ["C", 0.0, 0.8333, 0.3518], ["C", 0.0, 0.3333, 0.3518], ["H", 0.1667, 0.6667, 0.3293], ["H", 0.3333, 0.0, 0.3293], ["H", 0.1667, 0.1667, 0.3293], ["H", 0.3333, 0.5, 0.3293], ["H", 0.5, 0.8333, 0.3293], ["H", 0.5, 0.3333, 0.3293], ["H", 0.6667, 0.6667, 0.3293], ["H", 0.8333, 0.0, 0.3293], ["H", 0.6667, 0.1667, 0.3293], ["H", 0.8333, 0.5, 0.3293], ["H", 0.0, 0.8333, 0.3293], ["H", 0.0, 0.3333, 0.3293], ["Si", 0.0019, 0.5026, 0.0004], ["Si", 0.1676, 0.8353, 0.9996], ["Si", 0.0, 0.0041, 0.0], ["Si", 0.1638, 0.3374, 0.9972], ["Si", 0.3362, 0.6707, 0.0004], ["Si", 0.3384, 0.17, 0.9992], ["Si", 0.5071, 0.5056, 0.9992], ["Si", 0.6666, 0.8362, 0.0018], ["Si", 0.4997, 0.9999, 0.0016], ["Si", 0.6679, 0.3404, 0.9998], ["Si", 0.835, 0.6735, 0.0013], ["Si", 0.8264, 0.1685, 0.9995], ["C", 0.1672, 0.6687, 0.0136], ["C", 0.3329, 0.0014, 0.0132], ["C", 0.1687, 0.1717, 0.011], ["C", 0.3346, 0.5004, 0.0115], ["C", 0.5012, 0.835, 0.0145], ["C", 0.5018, 0.3375, 0.0132], ["C", 0.6682, 0.6704, 0.0145], ["C", 0.8338, 0.0053, 0.0135], ["C", 0.6645, 0.1715, 0.0135], ["C", 0.8357, 0.5051, 0.0128], ["C", 0.0026, 0.8384, 0.0133], ["C", 0.9977, 0.3336, 0.0124], ["Si", 0.1667, 0.6671, 0.0531], ["Si", 0.333, 0.0001, 0.0529], ["Si", 0.1672, 0.1681, 0.0521], ["Si", 0.3334, 0.4995, 0.0522], ["Si", 0.5, 0.8332, 0.0536], ["Si", 0.5002, 0.3339, 0.0529], ["Si", 0.6665, 0.667, 0.0536], ["Si", 0.8336, 0.0013, 0.0531], ["Si", 0.6664, 0.1678, 0.0531], ["Si", 0.8338, 0.5009, 0.053], ["Si", 0.0006, 0.8343, 0.0531], ["Si", 0.9998, 0.3331, 0.0526], ["C", 0.1667, 0.5, 0.0662], ["C", 0.3333, 0.8333, 0.0662], ["C", 0.1667, 1.0, 0.0662], ["C", 0.3333, 0.3333, 0.0662], ["C", 0.5, 0.6667, 0.0662], ["C", 0.5, 0.1667, 0.0662], ["C", 0.6667, 0.5, 0.0662], ["C", 0.8333, 0.8333, 0.0662], ["C", 0.6667, 1.0, 0.0662], ["C", 0.8333, 0.3333, 0.0662], ["C", 0.0, 0.6667, 0.0662], ["C", 0.0, 0.1667, 0.0662], ["Si", 0.1667, 0.5, 0.1061], ["Si", 0.3333, 0.8333, 0.1061], ["Si", 0.1667, 1.0, 0.1061], ["Si", 0.3333, 0.3333, 0.1061], ["Si", 0.5, 0.6667, 0.1061], ["Si", 0.5, 0.1667, 0.1061], ["Si", 0.6667, 0.5, 0.1061], ["Si", 0.8333, 0.8333, 0.1061], ["Si", 0.6667, 1.0, 0.1061], ["Si", 0.8333, 0.3333, 0.1061], ["Si", 0.0, 0.6667, 0.1061], ["Si", 0.0, 0.1667, 0.1061], ["C", 0.1667, 0.6667, 0.1194], ["C", 0.3333, 0.0, 0.1194], ["C", 0.1667, 0.1667, 0.1194], ["C", 0.3333, 0.5, 0.1194], ["C", 0.5, 0.8333, 0.1194], ["C", 0.5, 0.3333, 0.1194], ["C", 0.6667, 0.6667, 0.1194], ["C", 0.8333, 0.0, 0.1194], ["C", 0.6667, 0.1667, 0.1194], ["C", 0.8333, 0.5, 0.1194], ["C", 0.0, 0.8333, 0.1194], ["C", 0.0, 0.3333, 0.1194], ["Si", 0.1667, 0.6667, 0.1591], ["Si", 0.3333, 0.0, 0.1591], ["Si", 0.1667, 0.1667, 0.1591], ["Si", 0.3333, 0.5, 0.1591], ["Si", 0.5, 0.8333, 0.1591], ["Si", 0.5, 0.3333, 0.1591], ["Si", 0.6667, 0.6667, 0.1591], ["Si", 0.8333, 0.0, 0.1591], ["Si", 0.6667, 0.1667, 0.1591], ["Si", 0.8333, 0.5, 0.1591], ["Si", 0.0, 0.8333, 0.1591], ["Si", 0.0, 0.3333, 0.1591], ["C", 1.0, 0.5, 0.1723], ["C", 0.1667, 0.8333, 0.1723], ["C", 0.0, 0.0, 0.1723], ["C", 0.1667, 0.3333, 0.1723], ["C", 0.3333, 0.6667, 0.1723], ["C", 0.3333, 0.1667, 0.1723], ["C", 0.5, 0.5, 0.1723], ["C", 0.6667, 0.8333, 0.1723], ["C", 0.5, 1.0, 0.1723], ["C", 0.6667, 0.3333, 0.1723], ["C", 0.8333, 0.6667, 0.1723], ["C", 0.8333, 0.1667, 0.1723], ["Si", 1.0, 0.5, 0.2121], ["Si", 0.1667, 0.8333, 0.2121], ["Si", 0.0, 0.0, 0.2121], ["Si", 0.1667, 0.3333, 0.2121], ["Si", 0.3333, 0.6667, 0.2121], ["Si", 0.3333, 0.1667, 0.2121], ["Si", 0.5, 0.5, 0.2121], ["Si", 0.6667, 0.8333, 0.2121], ["Si", 0.5, 1.0, 0.2121], ["Si", 0.6667, 0.3333, 0.2121], ["Si", 0.8333, 0.6667, 0.2121], ["Si", 0.8333, 0.1667, 0.2121], ["C", 0.1667, 0.6667, 0.2254], ["C", 0.3333, 0.0, 0.2254], ["C", 0.1667, 0.1667, 0.2254], ["C", 0.3333, 0.5, 0.2254], ["C", 0.5, 0.8333, 0.2254], ["C", 0.5, 0.3333, 0.2254], ["C", 0.6667, 0.6667, 0.2254], ["C", 0.8333, 0.0, 0.2254], ["C", 0.6667, 0.1667, 0.2254], ["C", 0.8333, 0.5, 0.2254], ["C", 0.0, 0.8333, 0.2254], ["C", 0.0, 0.3333, 0.2254], ["H", 0.1667, 0.6667, 0.248], ["H", 0.3333, 0.0, 0.248], ["H", 0.1667, 0.1667, 0.248], ["H", 0.3333, 0.5, 0.248], ["H", 0.5, 0.8333, 0.248], ["H", 0.5, 0.3333, 0.248], ["H", 0.6667, 0.6667, 0.248], ["H", 0.8333, 0.0, 0.248], ["H", 0.6667, 0.1667, 0.248], ["H", 0.8333, 0.5, 0.248], ["H", 0.0, 0.8333, 0.248], ["H", 0.0, 0.3333, 0.248], ["Ge", 0.0423, 0.4491, 0.6718], ["O", 0.4822, 0.883, 0.8763], ["O", 0.9391, 0.2948, 0.915], ["O", 0.2746, 0.2273, 0.732], ["Ge", 0.286, 0.0051, 0.6389], ["O", 0.9596, 0.4855, 0.866], ["O", 0.8854, 0.7329, 0.7698], ["O", 0.8047, 0.1714, 0.965], ["O", 0.5389, 0.1368, 0.9222], ["O", 0.73, 0.1857, 0.8737], ["O", 0.7852, 0.6831, 0.8638], ["Ga", 0.7299, 0.5585, 0.7547], ["O", 0.1968, 0.5307, 0.8222], ["O", 0.5037, 0.3622, 0.8274], ["Ge", 0.4051, 0.1837, 0.9301], ["O", 0.7853, 0.553, 0.9175], ["Ga", 0.047, 0.717, 0.7813], ["O", 0.1895, 0.3672, 0.6128], ["Ge", 0.8739, 0.5844, 0.6394], ["O", 0.5031, 0.9894, 0.9676], ["O", 0.1805, 0.8629, 0.6135], ["O", 0.938, 0.3003, 0.8002], ["O", 0.0897, 0.0581, 0.862], ["Ga", 0.2083, 0.0789, 0.7569], ["O", 0.6096, 0.7956, 0.7086], ["Ga", 0.4568, 0.4755, 0.8459], ["O", 0.5184, 0.4666, 0.7617], ["O", 0.9879, 0.9841, 0.6103], ["O", 0.8236, 0.8596, 0.8147], ["O", 0.1988, 0.7479, 0.8528], ["Ge", 0.3934, 0.4076, 0.7325], ["O", 0.8631, 0.9754, 0.6577], ["Ga", 0.52, 0.3366, 0.7914], ["O", 0.3254, 0.5188, 0.7192], ["Ge", 0.1237, 0.3778, 0.7996], ["Ge", 0.3308, 0.8836, 0.7317], ["O", 0.1435, 0.3385, 0.9623], ["O", 0.6852, 0.4753, 0.6548], ["O", 0.1893, 0.9145, 0.7402], ["Ge", 0.1562, 0.2386, 0.8518], ["O", 0.8144, 0.6604, 0.6096], ["O", 0.921, 0.2684, 0.6651], ["O", 0.0376, 0.5637, 0.7596], ["Ge", 0.6428, 0.0862, 0.9434], ["O", 0.4208, 0.898, 0.7641], ["O", 0.3501, 0.6635, 0.6122], ["Ge", 0.164, 0.5333, 0.7375], ["O", 0.0507, 0.8107, 0.8953], ["O", 0.3832, 0.3806, 0.654], ["O", 0.3691, 0.9123, 0.6583], ["Ge", 0.8196, 0.2561, 0.7174], ["O", 0.3313, 0.03, 0.8679], ["Ga", 0.2007, 0.6995, 0.948], ["O", 0.3373, 0.6784, 0.9667], ["O", 0.8088, 0.0929, 0.7096], ["Ge", 0.065, 0.4123, 0.9394], ["O", 0.8287, 0.6858, 0.9665], ["Ge", 0.9135, 0.3136, 0.8785], ["Ge", 0.5256, 0.0778, 0.6769], ["Ga", 0.6788, 0.4433, 0.6934], ["O", 0.1648, 0.5726, 0.9199], ["O", 0.638, 0.3323, 0.6112], ["O", 0.8952, 0.7525, 0.6558], ["O", 0.522, 0.4747, 0.7038], ["Ge", 0.6645, 0.0035, 0.8829], ["O", 0.1764, 0.017, 0.6646], ["Ge", 0.6421, 0.472, 0.9425], ["O", 0.2505, 0.7041, 0.72], ["O", 0.0197, 0.4116, 0.7108], ["O", 0.0067, 0.2582, 0.8571], ["O", 0.4933, 0.4909, 0.61], ["Ge", 0.8607, 0.7129, 0.8973], ["O", 0.0487, 0.0469, 0.7758], ["Ge", 0.3674, 0.9022, 0.8532], ["O", 0.6758, 0.3562, 0.965], ["Ge", 0.1708, 0.9909, 0.8847], ["O", 0.7638, 0.9402, 0.865], ["O", 0.6876, 0.2637, 0.6935], ["O", 0.3433, 0.1653, 0.6127], ["O", 0.7963, 0.546, 0.7213], ["O", 0.3547, 0.1731, 0.9655], ["O", 0.2169, 0.5129, 0.6623], ["Ga", 0.4794, 0.8374, 0.6359], ["O", 0.537, 0.5194, 0.9651], ["Ga", 0.8736, 0.401, 0.7803], ["O", 0.1663, 0.8291, 0.965], ["O", 0.4983, 0.3647, 0.9196], ["Ga", 0.8299, 0.8369, 0.6282], ["O", 0.93, 0.9134, 0.7128], ["O", 0.6758, 0.8394, 0.9672], ["O", 0.7521, 0.8982, 0.7585], ["Ge", 0.8272, 0.8428, 0.9519], ["O", 0.9589, 0.5527, 0.6692], ["O", 0.4916, 0.9785, 0.6105], ["Ge", 0.3706, 0.9737, 0.7914], ["O", 0.8127, 0.8257, 0.9161], ["O", 0.6657, 0.8334, 0.6118], ["Ga", 0.9954, 0.9235, 0.6776], ["Ge", 0.7756, 0.9227, 0.7217], ["O", 0.6373, 0.0194, 0.6589], ["O", 0.8295, 0.1572, 0.6126], ["Ge", 0.7243, 0.7876, 0.8454], ["Ge", 0.5075, 0.3464, 0.6343], ["O", 0.1934, 0.2746, 0.8148], ["O", 0.9677, 0.5844, 0.811], ["O", 0.6898, 0.9945, 0.9193], ["O", 0.464, 0.9782, 0.8216], ["O", 0.5406, 0.6663, 0.8404], ["Ge", 0.3359, 0.4998, 0.6354], ["O", 0.3908, 0.1448, 0.7796], ["O", 0.233, 0.0905, 0.9157], ["O", 0.4803, 0.6739, 0.6552], ["O", 0.7164, 0.4306, 0.7827], ["O", 0.1957, 0.4319, 0.7646], ["Ge", 0.882, 0.8952, 0.7803], ["Ge", 0.0786, 0.5816, 0.838], ["O", 0.783, 0.2716, 0.751], ["O", 0.4682, 0.0176, 0.7112], ["O", 0.0121, 0.5069, 0.9653], ["O", 0.186, 0.8761, 0.7984], ["O", 0.9838, 0.9919, 0.9654], ["Ge", 0.8217, 0.108, 0.6476], ["Ga", 0.4821, 0.6284, 0.6925], ["O", 0.3076, 0.3726, 0.8693], ["O", 0.9661, 0.5213, 0.6145], ["O", 0.4653, 0.1796, 0.6568]]}, "structure_after_r2scan": {"lattice_angstrom": [[9.228, 5.328, 0.0], [-9.228, 5.328, 0.0], [0.0, 0.0, 47.475]], "sites_fractional": [["Si", 0.9923, 0.5016, 0.5796], ["Si", 0.1695, 0.8371, 0.5785], ["Si", 0.9972, 0.9954, 0.5767], ["Si", 0.1694, 0.3366, 0.5787], ["Si", 0.3341, 0.6635, 0.5771], ["Si", 0.3327, 0.1636, 0.5772], ["Si", 0.498, 0.4968, 0.5754], ["Si", 0.6651, 0.8321, 0.5766], ["Si", 0.4978, 0.9947, 0.577], ["Si", 0.6593, 0.3288, 0.5768], ["Si", 0.8294, 0.6612, 0.5746], ["Si", 0.8324, 0.1625, 0.5782], ["C", 0.165, 0.6656, 0.5663], ["C", 0.3334, 0.9995, 0.5637], ["C", 0.1655, 0.166, 0.5654], ["C", 0.3326, 0.4989, 0.5633], ["C", 0.4987, 0.8301, 0.5635], ["C", 0.4959, 0.33, 0.563], ["C", 0.6647, 0.6657, 0.5633], ["C", 0.8318, 0.9984, 0.5636], ["C", 0.6659, 0.1642, 0.5649], ["C", 0.8283, 0.4948, 0.5635], ["C", 0.9998, 0.8294, 0.5638], ["C", 0.9988, 0.3346, 0.5665], ["Si", 0.1661, 0.6663, 0.5251], ["Si", 0.3332, 0.9999, 0.5242], ["Si", 0.1666, 0.1669, 0.5248], ["Si", 0.333, 0.4997, 0.524], ["Si", 0.4999, 0.8326, 0.5241], ["Si", 0.4989, 0.3322, 0.5238], ["Si", 0.6661, 0.6668, 0.5238], ["Si", 0.8328, 0.9998, 0.5242], ["Si", 0.6667, 0.1662, 0.5247], ["Si", 0.8327, 0.4986, 0.524], ["Si", 0.0005, 0.8327, 0.5242], ["Si", 0.9998, 0.3339, 0.5253], ["C", 0.1667, 0.5, 0.5111], ["C", 0.3333, 0.8333, 0.5111], ["C", 0.1667, 1.0, 0.5111], ["C", 0.3333, 0.3333, 0.5111], ["C", 0.5, 0.6667, 0.5111], ["C", 0.5, 0.1667, 0.5111], ["C", 0.6667, 0.5, 0.5111], ["C", 0.8333, 0.8333, 0.5111], ["C", 0.6667, 1.0, 0.5111], ["C", 0.8333, 0.3333, 0.5111], ["C", 0.0, 0.6667, 0.5111], ["C", 0.0, 0.1667, 0.5111], ["Si", 0.1667, 0.5, 0.4712], ["Si", 0.3333, 0.8333, 0.4712], ["Si", 0.1667, 1.0, 0.4712], ["Si", 0.3333, 0.3333, 0.4712], ["Si", 0.5, 0.6667, 0.4712], ["Si", 0.5, 0.1667, 0.4712], ["Si", 0.6667, 0.5, 0.4712], ["Si", 0.8333, 0.8333, 0.4712], ["Si", 0.6667, 1.0, 0.4712], ["Si", 0.8333, 0.3333, 0.4712], ["Si", 0.0, 0.6667, 0.4712], ["Si", 0.0, 0.1667, 0.4712], ["C", 0.1667, 0.6667, 0.4579], ["C", 0.3333, 0.0, 0.4579], ["C", 0.1667, 0.1667, 0.4579], ["C", 0.3333, 0.5, 0.4579], ["C", 0.5, 0.8333, 0.4579], ["C", 0.5, 0.3333, 0.4579], ["C", 0.6667, 0.6667, 0.4579], ["C", 0.8333, 0.0, 0.4579], ["C", 0.6667, 0.1667, 0.4579], ["C", 0.8333, 0.5, 0.4579], ["C", 0.0, 0.8333, 0.4579], ["C", 0.0, 0.3333, 0.4579], ["Si", 0.1667, 0.6667, 0.4181], ["Si", 0.3333, 0.0, 0.4181], ["Si", 0.1667, 0.1667, 0.4181], ["Si", 0.3333, 0.5, 0.4181], ["Si", 0.5, 0.8333, 0.4181], ["Si", 0.5, 0.3333, 0.4181], ["Si", 0.6667, 0.6667, 0.4181], ["Si", 0.8333, 0.0, 0.4181], ["Si", 0.6667, 0.1667, 0.4181], ["Si", 0.8333, 0.5, 0.4181], ["Si", 0.0, 0.8333, 0.4181], ["Si", 0.0, 0.3333, 0.4181], ["C", 1.0, 0.5, 0.405], ["C", 0.1667, 0.8333, 0.405], ["C", 0.0, 0.0, 0.405], ["C", 0.1667, 0.3333, 0.405], ["C", 0.3333, 0.6667, 0.405], ["C", 0.3333, 0.1667, 0.405], ["C", 0.5, 0.5, 0.405], ["C", 0.6667, 0.8333, 0.405], ["C", 0.5, 1.0, 0.405], ["C", 0.6667, 0.3333, 0.405], ["C", 0.8333, 0.6667, 0.405], ["C", 0.8333, 0.1667, 0.405], ["Si", 1.0, 0.5, 0.3651], ["Si", 0.1667, 0.8333, 0.3651], ["Si", 0.0, 0.0, 0.3651], ["Si", 0.1667, 0.3333, 0.3651], ["Si", 0.3333, 0.6667, 0.3651], ["Si", 0.3333, 0.1667, 0.3651], ["Si", 0.5, 0.5, 0.3651], ["Si", 0.6667, 0.8333, 0.3651], ["Si", 0.5, 1.0, 0.3651], ["Si", 0.6667, 0.3333, 0.3651], ["Si", 0.8333, 0.6667, 0.3651], ["Si", 0.8333, 0.1667, 0.3651], ["C", 0.1667, 0.6667, 0.3518], ["C", 0.3333, 0.0, 0.3518], ["C", 0.1667, 0.1667, 0.3518], ["C", 0.3333, 0.5, 0.3518], ["C", 0.5, 0.8333, 0.3518], ["C", 0.5, 0.3333, 0.3518], ["C", 0.6667, 0.6667, 0.3518], ["C", 0.8333, 0.0, 0.3518], ["C", 0.6667, 0.1667, 0.3518], ["C", 0.8333, 0.5, 0.3518], ["C", 0.0, 0.8333, 0.3518], ["C", 0.0, 0.3333, 0.3518], ["H", 0.1667, 0.6667, 0.3293], ["H", 0.3333, 0.0, 0.3293], ["H", 0.1667, 0.1667, 0.3293], ["H", 0.3333, 0.5, 0.3293], ["H", 0.5, 0.8333, 0.3293], ["H", 0.5, 0.3333, 0.3293], ["H", 0.6667, 0.6667, 0.3293], ["H", 0.8333, 0.0, 0.3293], ["H", 0.6667, 0.1667, 0.3293], ["H", 0.8333, 0.5, 0.3293], ["H", 0.0, 0.8333, 0.3293], ["H", 0.0, 0.3333, 0.3293], ["Si", 0.0019, 0.4999, 0.0005], ["Si", 0.1673, 0.833, 0.9995], ["Si", 0.0009, 0.0023, 0.0001], ["Si", 0.1652, 0.3354, 0.9977], ["Si", 0.3363, 0.6691, 0.0002], ["Si", 0.3398, 0.1684, 0.999], ["Si", 0.5072, 0.5037, 0.9993], ["Si", 0.6674, 0.834, 0.0017], ["Si", 0.5002, 0.9979, 0.0012], ["Si", 0.6685, 0.338, 0.0002], ["Si", 0.8349, 0.6707, 0.0016], ["Si", 0.8272, 0.166, 0.9995], ["C", 0.1672, 0.6668, 0.0135], ["C", 0.3335, 0.9996, 0.0129], ["C", 0.17, 0.1698, 0.0109], ["C", 0.3353, 0.4995, 0.0115], ["C", 0.5018, 0.8333, 0.0142], ["C", 0.502, 0.3356, 0.0132], ["C", 0.6684, 0.6686, 0.0145], ["C", 0.8345, 0.0035, 0.0134], ["C", 0.6651, 0.1692, 0.0133], ["C", 0.8364, 0.5032, 0.0129], ["C", 0.0026, 0.8365, 0.0133], ["C", 0.9981, 0.3314, 0.0124], ["Si", 0.1666, 0.6667, 0.053], ["Si", 0.3331, 0.9998, 0.0528], ["Si", 0.1674, 0.1676, 0.0521], ["Si", 0.3336, 0.4994, 0.0522], ["Si", 0.5002, 0.8329, 0.0534], ["Si", 0.5001, 0.3335, 0.0528], ["Si", 0.6665, 0.6667, 0.0535], ["Si", 0.8336, 0.001, 0.053], ["Si", 0.6662, 0.1672, 0.053], ["Si", 0.834, 0.5007, 0.053], ["Si", 0.0006, 0.8338, 0.053], ["Si", 0.9996, 0.3326, 0.0526], ["C", 0.1667, 0.5, 0.0662], ["C", 0.3333, 0.8333, 0.0662], ["C", 0.1667, 1.0, 0.0662], ["C", 0.3333, 0.3333, 0.0662], ["C", 0.5, 0.6667, 0.0662], ["C", 0.5, 0.1667, 0.0662], ["C", 0.6667, 0.5, 0.0662], ["C", 0.8333, 0.8333, 0.0662], ["C", 0.6667, 1.0, 0.0662], ["C", 0.8333, 0.3333, 0.0662], ["C", 0.0, 0.6667, 0.0662], ["C", 0.0, 0.1667, 0.0662], ["Si", 0.1667, 0.5, 0.1061], ["Si", 0.3333, 0.8333, 0.1061], ["Si", 0.1667, 1.0, 0.1061], ["Si", 0.3333, 0.3333, 0.1061], ["Si", 0.5, 0.6667, 0.1061], ["Si", 0.5, 0.1667, 0.1061], ["Si", 0.6667, 0.5, 0.1061], ["Si", 0.8333, 0.8333, 0.1061], ["Si", 0.6667, 1.0, 0.1061], ["Si", 0.8333, 0.3333, 0.1061], ["Si", 0.0, 0.6667, 0.1061], ["Si", 0.0, 0.1667, 0.1061], ["C", 0.1667, 0.6667, 0.1194], ["C", 0.3333, 0.0, 0.1194], ["C", 0.1667, 0.1667, 0.1194], ["C", 0.3333, 0.5, 0.1194], ["C", 0.5, 0.8333, 0.1194], ["C", 0.5, 0.3333, 0.1194], ["C", 0.6667, 0.6667, 0.1194], ["C", 0.8333, 0.0, 0.1194], ["C", 0.6667, 0.1667, 0.1194], ["C", 0.8333, 0.5, 0.1194], ["C", 0.0, 0.8333, 0.1194], ["C", 0.0, 0.3333, 0.1194], ["Si", 0.1667, 0.6667, 0.1591], ["Si", 0.3333, 0.0, 0.1591], ["Si", 0.1667, 0.1667, 0.1591], ["Si", 0.3333, 0.5, 0.1591], ["Si", 0.5, 0.8333, 0.1591], ["Si", 0.5, 0.3333, 0.1591], ["Si", 0.6667, 0.6667, 0.1591], ["Si", 0.8333, 0.0, 0.1591], ["Si", 0.6667, 0.1667, 0.1591], ["Si", 0.8333, 0.5, 0.1591], ["Si", 0.0, 0.8333, 0.1591], ["Si", 0.0, 0.3333, 0.1591], ["C", 1.0, 0.5, 0.1723], ["C", 0.1667, 0.8333, 0.1723], ["C", 0.0, 0.0, 0.1723], ["C", 0.1667, 0.3333, 0.1723], ["C", 0.3333, 0.6667, 0.1723], ["C", 0.3333, 0.1667, 0.1723], ["C", 0.5, 0.5, 0.1723], ["C", 0.6667, 0.8333, 0.1723], ["C", 0.5, 1.0, 0.1723], ["C", 0.6667, 0.3333, 0.1723], ["C", 0.8333, 0.6667, 0.1723], ["C", 0.8333, 0.1667, 0.1723], ["Si", 1.0, 0.5, 0.2121], ["Si", 0.1667, 0.8333, 0.2121], ["Si", 0.0, 0.0, 0.2121], ["Si", 0.1667, 0.3333, 0.2121], ["Si", 0.3333, 0.6667, 0.2121], ["Si", 0.3333, 0.1667, 0.2121], ["Si", 0.5, 0.5, 0.2121], ["Si", 0.6667, 0.8333, 0.2121], ["Si", 0.5, 1.0, 0.2121], ["Si", 0.6667, 0.3333, 0.2121], ["Si", 0.8333, 0.6667, 0.2121], ["Si", 0.8333, 0.1667, 0.2121], ["C", 0.1667, 0.6667, 0.2254], ["C", 0.3333, 0.0, 0.2254], ["C", 0.1667, 0.1667, 0.2254], ["C", 0.3333, 0.5, 0.2254], ["C", 0.5, 0.8333, 0.2254], ["C", 0.5, 0.3333, 0.2254], ["C", 0.6667, 0.6667, 0.2254], ["C", 0.8333, 0.0, 0.2254], ["C", 0.6667, 0.1667, 0.2254], ["C", 0.8333, 0.5, 0.2254], ["C", 0.0, 0.8333, 0.2254], ["C", 0.0, 0.3333, 0.2254], ["H", 0.1667, 0.6667, 0.248], ["H", 0.3333, 0.0, 0.248], ["H", 0.1667, 0.1667, 0.248], ["H", 0.3333, 0.5, 0.248], ["H", 0.5, 0.8333, 0.248], ["H", 0.5, 0.3333, 0.248], ["H", 0.6667, 0.6667, 0.248], ["H", 0.8333, 0.0, 0.248], ["H", 0.6667, 0.1667, 0.248], ["H", 0.8333, 0.5, 0.248], ["H", 0.0, 0.8333, 0.248], ["H", 0.0, 0.3333, 0.248], ["Ge", 0.0437, 0.4299, 0.6709], ["O", 0.4985, 0.8533, 0.8731], ["O", 0.9497, 0.2805, 0.9154], ["O", 0.2871, 0.2017, 0.73], ["Ge", 0.298, 0.9954, 0.6377], ["O", 0.9713, 0.4609, 0.8657], ["O", 0.8885, 0.7019, 0.7703], ["O", 0.8063, 0.1658, 0.9647], ["O", 0.5522, 0.1375, 0.9219], ["O", 0.7454, 0.1626, 0.8724], ["O", 0.8254, 0.6829, 0.864], ["Ga", 0.7362, 0.5293, 0.7543], ["O", 0.2071, 0.5087, 0.8213], ["O", 0.5132, 0.3288, 0.8255], ["Ge", 0.4208, 0.1873, 0.9305], ["O", 0.7969, 0.5486, 0.9183], ["Ga", 0.0482, 0.6812, 0.7812], ["O", 0.1904, 0.3599, 0.6128], ["Ge", 0.8737, 0.5704, 0.6386], ["O", 0.5043, 0.9858, 0.9671], ["O", 0.1815, 0.857, 0.613], ["O", 0.9499, 0.2734, 0.7999], ["O", 0.1145, 0.0366, 0.8597], ["Ga", 0.2169, 0.0498, 0.7539], ["O", 0.6163, 0.7628, 0.7083], ["Ga", 0.482, 0.4507, 0.845], ["O", 0.5263, 0.436, 0.7607], ["O", 0.9848, 0.9773, 0.6103], ["O", 0.8486, 0.8534, 0.8144], ["O", 0.205, 0.7256, 0.8519], ["Ge", 0.4052, 0.3819, 0.7308], ["O", 0.8653, 0.9567, 0.6578], ["Ga", 0.5279, 0.3028, 0.7896], ["O", 0.3336, 0.4902, 0.7178], ["Ge", 0.1361, 0.3549, 0.7988], ["Ge", 0.3398, 0.8558, 0.7297], ["O", 0.1471, 0.3349, 0.9627], ["O", 0.6878, 0.4648, 0.6546], ["O", 0.1996, 0.8902, 0.7363], ["Ge", 0.1753, 0.218, 0.851], ["O", 0.8108, 0.6503, 0.6095], ["O", 0.9285, 0.2449, 0.6662], ["O", 0.046, 0.533, 0.7593], ["Ge", 0.6463, 0.0767, 0.9433], ["O", 0.4231, 0.8645, 0.7627], ["O", 0.353, 0.658, 0.612], ["Ge", 0.1734, 0.5056, 0.7364], ["O", 0.0727, 0.8048, 0.8991], ["O", 0.3872, 0.3728, 0.6545], ["O", 0.3738, 0.8973, 0.6581], ["Ge", 0.8289, 0.2281, 0.7155], ["O", 0.3514, 0.0036, 0.8702], ["Ga", 0.1954, 0.6927, 0.9481], ["O", 0.3352, 0.676, 0.9665], ["O", 0.8141, 0.063, 0.7082], ["Ge", 0.0683, 0.4065, 0.9398], ["O", 0.8267, 0.6801, 0.9664], ["Ge", 0.9277, 0.2911, 0.8787], ["Ge", 0.5305, 0.0594, 0.6761], ["Ga", 0.6994, 0.4262, 0.6922], ["O", 0.1632, 0.5654, 0.9199], ["O", 0.6412, 0.3296, 0.6109], ["O", 0.9064, 0.7397, 0.655], ["O", 0.538, 0.4528, 0.7032], ["Ge", 0.6757, 0.9809, 0.8825], ["O", 0.1874, 0.0074, 0.6636], ["Ge", 0.6527, 0.4762, 0.9438], ["O", 0.257, 0.6752, 0.7186], ["O", 0.0266, 0.3884, 0.71], ["O", 0.0289, 0.239, 0.8587], ["O", 0.4901, 0.483, 0.6101], ["Ge", 0.8818, 0.7096, 0.899], ["O", 0.0598, 0.021, 0.773], ["Ge", 0.3768, 0.8757, 0.8526], ["O", 0.6789, 0.354, 0.9654], ["Ge", 0.1923, 0.9789, 0.8854], ["O", 0.78, 0.9206, 0.8654], ["O", 0.6947, 0.2403, 0.693], ["O", 0.3489, 0.1618, 0.6128], ["O", 0.8091, 0.5164, 0.7218], ["O", 0.3578, 0.1706, 0.9651], ["O", 0.2187, 0.5034, 0.6613], ["Ga", 0.4873, 0.8274, 0.6345], ["O", 0.5376, 0.5159, 0.9652], ["Ga", 0.881, 0.3656, 0.7786], ["O", 0.1622, 0.8235, 0.9649], ["O", 0.5132, 0.3677, 0.9198], ["Ga", 0.8318, 0.8234, 0.6279], ["O", 0.9388, 0.8893, 0.7116], ["O", 0.678, 0.8366, 0.9669], ["O", 0.7613, 0.8694, 0.7575], ["Ge", 0.8298, 0.8405, 0.9519], ["O", 0.9448, 0.5192, 0.6689], ["O", 0.4852, 0.9724, 0.6107], ["Ge", 0.3734, 0.9415, 0.7897], ["O", 0.8267, 0.8219, 0.916], ["O", 0.6666, 0.8309, 0.612], ["Ga", 0.0074, 0.9104, 0.6763], ["Ge", 0.782, 0.8941, 0.7205], ["O", 0.6426, 0.003, 0.6575], ["O", 0.8331, 0.1549, 0.6127], ["Ge", 0.7513, 0.7733, 0.845], ["Ge", 0.5078, 0.3342, 0.6343], ["O", 0.2043, 0.2506, 0.8139], ["O", 0.9726, 0.5541, 0.8111], ["O", 0.6878, 0.9781, 0.9193], ["O", 0.4654, 0.951, 0.8204], ["O", 0.5726, 0.6406, 0.8387], ["Ge", 0.3401, 0.4911, 0.6344], ["O", 0.3972, 0.1132, 0.7775], ["O", 0.2538, 0.0966, 0.9137], ["O", 0.4838, 0.6601, 0.6546], ["O", 0.7244, 0.3955, 0.781], ["O", 0.2075, 0.408, 0.7638], ["Ge", 0.8937, 0.8711, 0.7792], ["Ge", 0.0874, 0.5562, 0.8376], ["O", 0.7967, 0.2342, 0.75], ["O", 0.483, 0.9918, 0.7105], ["O", 0.0123, 0.501, 0.9652], ["O", 0.1883, 0.8472, 0.7956], ["O", 0.9854, 0.989, 0.9654], ["Ge", 0.8275, 0.0909, 0.6465], ["Ga", 0.49, 0.5995, 0.6904], ["O", 0.3298, 0.3517, 0.8676], ["O", 0.9694, 0.5159, 0.6141], ["O", 0.4734, 0.1662, 0.6563]]}, "definitions": "The barrier for holes is the channel's valence edge less the insulator's, and that for electrons is the insulator's conduction edge less the channel's. By our own rule, the glass's valence edge passes over one filled level for every 20 anions, which in oxides usually puts it 0.2 to 0.7 eV under the highest, and with nitrogen can put it further. Its conduction edge passes over up to as many empty levels that are spread over fewer than ten atoms.", "run_times": ["r²SCAN and HSE06 on the channel's crystal (8 atoms): 8 s on 16 vCPUs (Intel Xeon).", "melt, quench and vibrations of the glass with PET-MAD, 6 runs (114 atoms): 1,743 to 1,894 s each on 4 vCPUs (AMD EPYC).", "r²SCAN relaxation of the glass in the DFT code, 6 runs (114 atoms): 150 to 1,273 s each on 16 vCPUs (Intel Xeon).", "levels of the glass in the DFT code, once with HSE06 and twice with dielectric-dependent PBE0, 6 runs (114 atoms): 797 to 2,028 s each on 16 vCPUs (AMD EPYC, Intel Xeon).", "melt and quench of the insulator on the channel with PET-MAD, 10 runs (294 atoms): 966 to 7,443 s each on 16 vCPUs (AMD EPYC, Intel Xeon).", "r²SCAN relaxation of the stack in the DFT code, 10 runs (390 atoms): 240 to 1,177 s each on 16 vCPUs (Intel Xeon)."]}